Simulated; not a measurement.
{"series": "A radical breaks one of a surface atom's bonds (the etchant: H; the surface: Si₀.₅Ge₀.₅(100)-(2×1), with one H on each dimer atom; the site: 5; the atom's end groups at first: H; the atom that the radical attacks: the reacting one; the kind of bond: one to the solid; the earlier steps' gas: H₂)", "what_changes": "the number of earlier steps on that atom, and where an atom has unlike bonds the one that breaks", "about": "These values are gathered from the members' own records, and the series may have further members that aren't given here. A pair of members is compared in the methods that have both. The methods disagree on it if two put it in opposite orders, each by more than any stated margin, and it's otherwise too close to tell if one is within that margin. Signs are counted likewise. A percentage is null where the mean size is within the margin. Agreement between methods doesn't show that they're right.", "quantities": [{"quantity": "the largest rise on the whole way from the reactants to the products, any desorption included, in eV", "methods_and_checks": ["Plane-wave PAW DFT on slabs in VASP 6.6.1, with no zero-point terms. A learned potential proposed the structures, r²SCAN+rVV10 converged them, and any other method is a single point on those. For five abstractions of H from silanes and germane by H or Br atoms in the gas, whose measured activation energies are 0.03 to 0.22 eV, r²SCAN+rVV10 and HSE06-D3(BJ) gave no barrier, and CCSD(T) on r²SCAN+rVV10's paths was 67% too low, so all missed our mark. The highest step of one atom's removal didn't predict the measured activation energies of eight whole etches of Si and SiO₂, and missed our mark. Three of those, all by halogens or their atoms, had a stage for which no path to a stable product was found, and the other five were off by 0.8 eV on average (about 80%). These checks, and any counts of repeated searches, are from calculations in our DFT code, another code. The quickest 26 of 28 steps that were searched afresh in both codes had the same sort of outcome, though in one a search found only a part of the path. Their r²SCAN+rVV10 barriers and other energies differed by a mean 0.018 eV (under 2%), and by at most 0.05 eV but for two reaction energies (0.13 and 0.28 eV), whose searches probably found different products. The other 2 weren't compared. RPBE has no dispersion term, so can put a state that dispersion binds, as it does a large adsorbed molecule, far too high. The methods' agreement is therefore also counted without it. A value “on a cluster” is a hybrid's on the slab, corrected to the named method on a cluster that is cut from it, and so isn't independent of that hybrid's."], "members": [{"member": "0, (*Ge)(*Si)(*SiH)GeH, bond to *Ge (a back bond)", "note": "No saddle was found. Its own record lists a doubt. A search for the etchant's first reaction there has a record of its own. Its path was found by leading the etchant in along one line, and a free one may react elsewhere first.", "r²SCAN+rVV10": 0.0}, {"member": "0, (*Ge)(*Si)(*SiH)GeH, bond to *Si (a back bond)", "note": "No saddle was found. Its own record lists a doubt. A search for the etchant's first reaction there has a record of its own. Its path was found by leading the etchant in along one line, and a free one may react elsewhere first.", "r²SCAN+rVV10": 0.0}, {"member": "0, (*Ge)(*Si)(*SiH)GeH, bond to *SiH (a dimer bond)", "note": "No saddle was found. Its own record lists a doubt. Its path was found by leading the etchant in along one line, and a free one may react elsewhere first.", "r²SCAN+rVV10": 0.0}, {"member": "1, (*Ge)(*Si)GeH₂, bond to *Ge (a back bond)", "note": "No saddle was found. Its own record lists a doubt. A search for the etchant's first reaction there has a record of its own. Its path was found by leading the etchant in along one line, and a free one may react elsewhere first.", "r²SCAN+rVV10": 0.0}, {"member": "1, (*Ge)(*Si)GeH₂, bond to *Si (a back bond)", "note": "No saddle was found. Its own record lists a doubt. A search for the etchant's first reaction there has a record of its own. Its path was found by leading the etchant in along one line, and a free one may react elsewhere first.", "r²SCAN+rVV10": 0.0}, {"member": "2, (*Si)GeH₃, bond to *Si (a back bond)", "note": "No saddle was found. Its own record lists a doubt. Earlier steps left its group in a pit, and the value includes the relief of any strain there.", "r²SCAN+rVV10": 0.25, "HSE06-D3(BJ)": 0.37, "rev-vdW-DF2": 0.26, "RPBE": 0.07}]}, {"quantity": "the reaction energy, in eV", "methods_and_checks": ["Plane-wave PAW DFT on slabs in VASP 6.6.1, with no zero-point terms. A learned potential proposed the structures, r²SCAN+rVV10 converged them, and any other method is a single point on those. For five abstractions of H from silanes and germane by H or Br atoms in the gas, whose measured activation energies are 0.03 to 0.22 eV, r²SCAN+rVV10 and HSE06-D3(BJ) gave no barrier, and CCSD(T) on r²SCAN+rVV10's paths was 67% too low, so all missed our mark. The highest step of one atom's removal didn't predict the measured activation energies of eight whole etches of Si and SiO₂, and missed our mark. Three of those, all by halogens or their atoms, had a stage for which no path to a stable product was found, and the other five were off by 0.8 eV on average (about 80%). These checks, and any counts of repeated searches, are from calculations in our DFT code, another code. The quickest 26 of 28 steps that were searched afresh in both codes had the same sort of outcome, though in one a search found only a part of the path. Their r²SCAN+rVV10 barriers and other energies differed by a mean 0.018 eV (under 2%), and by at most 0.05 eV but for two reaction energies (0.13 and 0.28 eV), whose searches probably found different products. The other 2 weren't compared. RPBE has no dispersion term, so can put a state that dispersion binds, as it does a large adsorbed molecule, far too high. The methods' agreement is therefore also counted without it. A value “on a cluster” is a hybrid's on the slab, corrected to the named method on a cluster that is cut from it, and so isn't independent of that hybrid's."], "members": [{"member": "0, (*Ge)(*Si)(*SiH)GeH, bond to *Ge (a back bond)", "note": "Its own record lists a doubt. A search for the etchant's first reaction there has a record of its own.", "r²SCAN+rVV10": -0.96, "HSE06-D3(BJ)": -0.88, "rev-vdW-DF2": -1.07, "RPBE": -0.88, "ωB97M-V on a cluster": -0.97}, {"member": "0, (*Ge)(*Si)(*SiH)GeH, bond to *Si (a back bond)", "note": "Its own record lists a doubt. A search for the etchant's first reaction there has a record of its own.", "r²SCAN+rVV10": -0.89, "HSE06-D3(BJ)": -0.84, "rev-vdW-DF2": -1.0, "RPBE": -0.81, "ωB97M-V on a cluster": -0.85}, {"member": "0, (*Ge)(*Si)(*SiH)GeH, bond to *SiH (a dimer bond)", "note": "Its own record lists a doubt.", "r²SCAN+rVV10": -1.2, "HSE06-D3(BJ)": -1.14, "rev-vdW-DF2": -1.26, "RPBE": -1.02, "ωB97M-V on a cluster": -1.15}, {"member": "1, (*Ge)(*Si)GeH₂, bond to *Ge (a back bond)", "note": "Its own record lists a doubt. A search for the etchant's first reaction there has a record of its own.", "r²SCAN+rVV10": -1.01, "CCSD(T) on a cluster": -0.95, "HSE06-D3(BJ)": -0.94, "rev-vdW-DF2": -1.12, "RPBE": -0.94, "ωB97M-V on a cluster": -1.03}, {"member": "1, (*Ge)(*Si)GeH₂, bond to *Si (a back bond)", "note": "Its own record lists a doubt. A search for the etchant's first reaction there has a record of its own.", "r²SCAN+rVV10": -0.94, "CCSD(T) on a cluster": -0.9, "HSE06-D3(BJ)": -0.9, "rev-vdW-DF2": -1.06, "RPBE": -0.89, "ωB97M-V on a cluster": -0.92}, {"member": "2, (*Si)GeH₃, bond to *Si (a back bond)", "note": "Its own record lists a doubt. Earlier steps left its group in a pit, and the value includes the relief of any strain there.", "r²SCAN+rVV10": -1.35, "HSE06-D3(BJ)": -1.14, "rev-vdW-DF2": -1.48, "RPBE": -2.0}], "agreement": {"margin": 0.03, "all methods but RPBE and ωB97M-V on a cluster and CCSD(T) on a cluster": {"on_each_member's_sign": {"agree": 6, "disagree": 0}, "on_each_pair's_order": {"agree": 13, "disagree": 0, "too_close_to_tell": 2}}, "all methods": {"on_each_member's_sign": {"agree": 6, "disagree": 0}, "on_each_pair's_order": {"agree": 13, "disagree": 0, "too_close_to_tell": 2}}, "HSE06-D3(BJ) against r²SCAN+rVV10": {"on_each_member's_sign": {"agree": 6, "disagree": 0}, "on_each_pair's_order": {"agree": 13, "disagree": 0, "too_close_to_tell": 2}, "mean_difference": 0.085, "mean_absolute_difference_as_percent_of_the_mean_size": 8.0, "mean_absolute_difference_in_changes_between_members_as_percent_of_their_mean_size": 30.4}, "rev-vdW-DF2 against r²SCAN+rVV10": {"on_each_member's_sign": {"agree": 6, "disagree": 0}, "on_each_pair's_order": {"agree": 14, "disagree": 0, "too_close_to_tell": 1}, "mean_difference": -0.107, "mean_absolute_difference_as_percent_of_the_mean_size": 10.1, "mean_absolute_difference_in_changes_between_members_as_percent_of_their_mean_size": 12.1}, "RPBE against r²SCAN+rVV10": {"on_each_member's_sign": {"agree": 6, "disagree": 0}, "on_each_pair's_order": {"agree": 14, "disagree": 0, "too_close_to_tell": 1}, "mean_difference": -0.0317, "mean_absolute_difference_as_percent_of_the_mean_size": 17.5, "mean_absolute_difference_in_changes_between_members_as_percent_of_their_mean_size": 135.8}, "ωB97M-V on a cluster against r²SCAN+rVV10": {"on_each_member's_sign": {"agree": 5, "disagree": 0}, "on_each_pair's_order": {"agree": 9, "disagree": 0, "too_close_to_tell": 1}, "mean_difference": 0.016, "mean_absolute_difference_as_percent_of_the_mean_size": 2.8, "mean_absolute_difference_in_changes_between_members_as_percent_of_their_mean_size": 27.5}, "CCSD(T) on a cluster against r²SCAN+rVV10": {"on_each_member's_sign": {"agree": 2, "disagree": 0}, "on_each_pair's_order": {"agree": 1, "disagree": 0}, "mean_difference": 0.05, "mean_absolute_difference_as_percent_of_the_mean_size": 5.1, "mean_absolute_difference_in_changes_between_members_as_percent_of_their_mean_size": 28.6}}}]}